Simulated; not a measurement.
{"formula": "NdMg12", "space_group": "I4/mmm", "property": "relaxed structure and formation energy", "method": {"name": "r²SCAN", "program": "our DFT code", "known_error": "On compounds of trivalent lanthanides with 4f in the core in our tests, it missed measured volumes by 1.5% and five formation enthalpies by 0.1 eV per atom on average. Its competing phases and elements may have used one too. Put on one zero, their energies agreed within 0.13 meV per atom in nine of ten, but about one magnetic run in fifty ended in another state."}, "notes": ["A learned potential took the relaxation's first steps, and DFT finished it. No distortion of lower symmetry was looked for, except any that an order of spins or orbitals brings, so the crystal may be unstable against one.", "The hull is built from a list of measured and predicted phases of these elements, in the same method. Most of those were relaxed by a learned potential and then loosely by DFT, which in a few left the potential's cell as it was.", "The states at the Fermi level are averaged over about 0.1 eV.", "A label such as Mg1 counts that element's sites, in the structure's order.", "The formation energy is relative to double hcp Nd and hcp Mg.", "Our list of phases has no other structure of this formula, so none was compared.", "Nd is calculated as trivalent, with its 4f electrons held in the core, so their moment and levels are left out. Its PAW file is pslibrary's, regenerated with an added f projector that was set by agreement with VASP.", "Holding 4f in the core leaves false steps in formation energy from one lanthanide to the next. The energy above the hull mostly cancels these steps. A frozen 4f shell overstates the lanthanides' contraction. In our r²SCAN tests against measured cells, insulators' volumes were typically 2% too large with Pr or Nd and 1 to 2% too small with Dy to Tm, against 0.5% too large with Y, La or Lu."], "values": {"formation_energy_eV_per_atom": -0.056, "energy_above_hull_meV_per_atom": 0, "band_gap_eV": 0.0, "states_at_fermi_level_per_eV_per_atom": 0.36, "unenhanced_sommerfeld_coefficient_mJ_per_K2_per_mol_of_atoms": 0.84, "density_g_per_cm3": 2.33, "volume_Å3_per_atom": 23.87, "magnetic_order_without_4f_moments": "none", "dimensions_of_bonding": 3, "is_polar": false, "nearest_neighbours_Å": {"Mg–Mg": 2.94, "Nd–Mg": 3.61}, "neighbours": {"Nd": "20 Mg (4 at 3.61, 8 at 3.67 and 8 at 3.92 Å)", "Mg1": "10 Mg (2 at 2.94, 4 at 2.98 and 4 at 3.14 Å) and 2 Nd at 3.92 Å [icosahedron]", "Mg2": "13 Mg at 3.04 to 3.65 Å and 1 Nd at 3.61 Å", "Mg3": "10 Mg at 2.98 to 3.32 Å and 2 Nd at 3.67 Å [distorted icosahedron]"}, "lowest_mixture_of_other_formulas": [{"formula": "Nd5Mg41", "space_group": "I4/m", "share_of_atoms": 0.708, "formation_energy_eV_per_atom": -0.076, "structure_is_from": "the Materials Project"}, {"formula": "Mg", "share_of_atoms": 0.292}], "energy_above_that_mixture_meV_per_atom": -2}, "measured": ["Measured at an unlisted temperature: a = 10.310 Å and c = 5.930 Å (Kristallografiya 8, 186, 1963; COD 1523592). The relaxed volume is 1.5% smaller. In the measured cell, the relaxed fractional coordinates put every atom within 0.11 Å of its measured place.", "Measured: volume 24.24 Å³/atom (diffraction)."], "structure": {"cell": {"a": 10.266, "c": 5.89}, "sites": [["Nd", "2a", 0, 0, 0], ["Mg", "8f", 0.25, 0.25, 0.25], ["Mg", "8i", 0.3518, 0, 0], ["Mg", "8j", 0.2873, 0.5, 0]], "relaxed_in": "r²SCAN", "before_relaxation": {"source": "a measured one from the Crystallography Open Database", "space_group": "I4/mmm", "cell": {"a": 10.31, "c": 5.93}, "sites": [["Nd", "2a", 0, 0, 0], ["Mg", "8f", 0.25, 0.25, 0.25], ["Mg", "8i", 0.361, 0, 0], ["Mg", "8j", 0.277, 0.5, 0]]}}, "notes_on_the_results": {"notes": ["The relaxed crystal is itself among the listed phases, one from the Materials Project, and the Materials Project or the COD lists a sample in its space group.", "No lower state came from starting with parallel or opposed spins."]}, "run_times": {"relaxation_and_ground_state": ["Our DFT code, r²SCAN single point, 7 runs (13 atoms): from 11 s (108 k-points, light settings) to 20 s (32 k-points, spin-polarised) on 4 vCPUs (AMD EPYC), summing to 1.8 min.", "Our DFT code, r²SCAN single point, 3 runs (26 atoms, spin-polarised, light settings): from 10 s (54 k-points) to 20 s (108 k-points) on 16 vCPUs (AMD EPYC), summing to 46 s.", "Our DFT code, r²SCAN relaxation (13 atoms, 160 k-points, 5 steps): 9 s on 16 vCPUs (AMD EPYC).", "Our DFT code, r²SCAN single point with band energies (13 atoms, 160 k-points, bands at 84 k-points): 9 s on 16 vCPUs (AMD EPYC).", "Together these used 24 vCPU-minutes."]}}